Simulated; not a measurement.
{"formula": "Mn(OH)2", "space_group": "P-3m1", "property": "phonon spectrum", "method": {"name": "harmonic phonons by finite displacements in r²SCAN+U+rVV10", "program": "Our DFT code for the forces and phonopy 4.13 for the interpolation, with our own scripts for the force constants and sums", "known_error": "In our tests of r²SCAN, 11 of 136 crystals with a measured structure had an imaginary mode, and in 7 crystals whose lowest mode was at 20i to 73i cm⁻¹, VASP's lay within 9 cm⁻¹ of it."}, "notes": ["In its magnetic state the force constants repeat in a cell 2 times the primitive one, in which modes are counted.", "The LO–TO splitting is from Born charges and ε∞ found by perturbation theory in our DFT code with PBEsol+U, on the crystal as relaxed in PBEsol+U, with a U of 3.9 eV on Mn, so the longitudinal modes and the highest frequency are less sure than the rest.", "The modes are counted in a larger cell than the crystal's primitive one, and each wave holds several of the crystal's own. So Γ, the zone's boundary and a wave that doubles the cell are here the larger cell's, and no frequency counts as the crystal's value at one of those.", "A negative frequency is an imaginary one.", "Wavevectors q are in the reciprocal axes of the conventional cell.", "The remaining notes are on the crystal's structure and ground state.", "In our tests on oxides of divalent Mn or Ni, the gap in r²SCAN with a U was mostly too narrow, by up to 1.8 eV.", "r²SCAN+U+rVV10 can choose the wrong magnetic order, or give one to a crystal that really has none."], "caution": "Some of these results are doubtful; see the notes after them.", "values": {"has_imaginary_modes": true, "most_imaginary_frequency_cm-1": -62, "most_imaginary_at": "q = (1/6, 1/6, 0), in the larger cell", "highest_frequency_cm-1": 3784, "dispersion_in_the_larger_cell_cm-1": {"(ζ, 0, 0)": {"ζ = 0": [0, 0, 0, 119, 128, 207, 239, 249, 250, 268, 275, 306, 307, 317, 318, 340, 368, 399, 415, 416, 603, 630, 832, 832, 884, 908, 3726, 3732, 3742, 3759], "ζ = 1/4*": [63, 82, 92, 167, 169, 216, 225, 227, 273, 279, 288, 300, 305, 321, 352, 355, 357, 362, 385, 400, 615, 659, 791, 861, 872, 959, 3728, 3732, 3742, 3751], "ζ = 1/2": [119, 119, 125, 125, 207, 207, 235, 235, 274, 274, 310, 310, 310, 310, 316, 316, 368, 368, 400, 400, 603, 603, 886, 886, 907, 907, 3732, 3732, 3743, 3743]}, "(ζ, ζ, 0)": {"ζ = 0": [0, 0, 0, 119, 128, 207, 239, 249, 250, 269, 275, 306, 307, 317, 318, 340, 368, 399, 414, 416, 603, 630, 832, 832, 884, 908, 3726, 3732, 3742, 3759], "ζ = 1/3": [-62, 80, 116, 177, 203, 208, 236, 248, 259, 270, 271, 291, 331, 333, 345, 350, 353, 354, 385, 397, 639, 726, 726, 825, 907, 981, 3729, 3736, 3737, 3749], "ζ = 1/2": [119, 119, 125, 125, 207, 207, 235, 235, 274, 274, 310, 310, 310, 310, 316, 316, 368, 368, 400, 400, 603, 603, 886, 886, 907, 907, 3732, 3732, 3743, 3743]}, "(0, 0, ζ)": {"ζ = 0": [0, 0, 0, 119, 128, 207, 239, 249, 250, 268, 270, 275, 306, 307, 317, 368, 399, 414, 416, 416, 427, 603, 832, 832, 884, 908, 3726, 3732, 3742, 3784], "ζ = 1/4*": [46, 46, 77, 115, 124, 229, 232, 239, 240, 274, 277, 282, 309, 314, 319, 370, 401, 403, 429, 429, 436, 614, 826, 826, 890, 899, 3727, 3732, 3742, 3782], "ζ = 1/2": [66, 66, 110, 112, 119, 220, 231, 231, 257, 279, 281, 287, 303, 317, 327, 377, 395, 400, 441, 443, 444, 627, 819, 819, 891, 895, 3728, 3733, 3742, 3780]}}, "density_of_states": {"bin_width_cm-1": 200, "percent_of_modes": [17, 48, 3, 7, 12, 0, 0, 0, 0, 0, 0, 0, 0, 0, 0, 0, 0, 0, 13], "percent_imaginary": "<0.1"}, "mean_frequency_cm-1": null, "zero_point_energy_meV_per_atom": null, "vibrational_entropy_J_per_K_mol_atoms": null, "isochoric_heat_capacity_J_per_K_mol_atoms": null}, "structure": {"cell": {"a": 3.316, "c": 4.593}, "sites": [["Mn", "1a", 0, 0, 0], ["O", "2d", "1/3", "2/3", 0.2344], ["H", "2d", "1/3", "2/3", 0.4444]], "relaxed_in": "r²SCAN+U+rVV10 (U = 1.7 eV on Mn)", "starting_structure": "a calculated one from the Materials Project"}, "ground_state": {"method": "r²SCAN+U+rVV10", "program": "our DFT code", "energy_above_hull_meV_per_atom": 0, "magnetic_order": "antiferromagnetic"}, "notes_on_the_results": {"notes": ["The force constants are from frozen waves at 8 distinct wavevectors, on a superlattice that is at least 6 Å across. One more wave was calculated, where the interpolation was imaginary.", "There are imaginary modes at 1 of the 9 wavevectors that were calculated. The lowest calculated mode is 62i cm⁻¹ at q = (1/6, 1/6, 0). It has 56% of its kinetic energy on Mn and 36% on H. H moves furthest. So the crystal would distort at 0 K, unless zero-point motion prevents it. Heat can make such a structure stable, which harmonic phonons can't show.", "At Γ the optical modes are at 119, 128, 207, 239, 249, 250, 267, 270, 275, 306, 307, 317, 340, 368, 399, 414, 416, 416, 603, 832, 832, 884, 908, 3726, 3732, 3742 and 3759 cm⁻¹. That is without the field of a longitudinal wave, with which the highest is 3784 cm⁻¹.", "On the zone's boundary, where a wave doubles the cell, the lowest mode at each point is 53 cm⁻¹ at q = (1/4, 1/4, 0), 66 cm⁻¹ at q = (0, 0, 1/2), 80 cm⁻¹ at q = (1/4, 0, 0), 97 cm⁻¹ at q = (1/4, 0, 1/2), 113 cm⁻¹ at q = (1/4, 1/4, 1/2), 113 cm⁻¹ at q = (0, 1/2, 1/2) and 119 cm⁻¹ at q = (1/2, 0, 0).", "The sums over the modes don't count as values, since they need every mode to be real. With every imaginary mode taken as a real one of the same size, the sums over the zone give a mean frequency of 832 cm⁻¹, a zero-point energy of 154.8 meV per atom, and at 298 K an entropy of 16.2 and a heat capacity of 16.1 J/(K·mol of atoms). The lowest gap in the spectrum runs from 978 to 3726 cm⁻¹.", "The forces are those of its calculated antiferromagnetic order at 0 K.", "The dispersion's lines are in the reciprocal axes of the conventional cell, and run from Γ up to the wave that doubles the cell in which modes are counted, so each point also has the modes that are folded onto it. A point with * is interpolated, which is least sure for the lowest branches, and can make a real mode imaginary. At ζ = 0 the longitudinal modes have their shift for that direction. On a superlattice under 10 Å across, a low mode with * can be off by half or more, as one was in our test of HfVGe. The moments make some equivalent directions unlike. Each line is only one of those, and its indices don't say which. Here the interpolation may well make the lowest modes too soft."]}, "run_times": {"this_property": ["Our DFT code, r²SCAN+U+rVV10 single point, 89 runs (spin-polarised): from 9 s (20 atoms, 144 k-points) to 44 s (60 atoms, 48 k-points) on 16 vCPUs (AMD EPYC), summing to 32 min.", "Our DFT code, PBEsol+U single point (20 atoms, 60 k-points, spin-polarised): 8 s on 4 vCPUs (AMD EPYC).", "Our DFT code, PBEsol+U relaxation, 2 runs (20 atoms, spin-polarised): 7 s (60 k-points, 8 steps) and 13 s (240 k-points, 2 steps) on 16 vCPUs (AMD EPYC).", "Our DFT code, PBEsol+U single point with band energies, 2 runs (20 atoms, 240 k-points, spin-polarised): 5 s (bands at 30 k-points) and 18 s (bands at 122 k-points) on 16 vCPUs (AMD EPYC).", "Our DFT code, PBEsol+U DFPT permittivity and Born charges with their ground state (20 atoms, 90 k-points, further k-points of its own for the field's response, spin-polarised): 21 s on 16 vCPUs (AMD EPYC).", "phonopy, phonon spectrum and thermal properties from given force constants (10 atoms): 3 s on 4 vCPUs (AMD EPYC).", "phonopy, phonon density of states from given force constants (10 atoms): 2 s on 4 vCPUs (AMD EPYC).", "phonopy, phonon dispersion from given force constants (10 atoms): 2 s on 4 vCPUs (AMD EPYC).", "Together these used 8.9 vCPU-hours."]}}